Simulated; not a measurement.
{"formula": "CaIn2GaSn", "space_group": "Cmcm", "property": "plasma frequency and Fermi velocity", "method": {"name": "r²SCAN", "program": "The DFT code and BoltzTraP2 26.3.1", "known_error": "In our tests on 28 metals, its plasma frequencies missed the measured ones by 13% in the median and were mostly too high, most of all in the magnets Fe and FeSn, at 1.7 and 2.6 times the measured."}, "notes": ["BoltzTraP2 interpolated the bands from 2660 irreducible k-points. The sums over the Fermi surface are at 300 K, without spin–orbit coupling. The plasma frequency is Drude's, unscreened. All electrons are taken to have one mean free path λ, which isn't calculated. Correlations that make electrons heavier are left out.", "The remaining notes are on the crystal's structure and ground state.", "r²SCAN puts grey tin, the reference for Sn, about 0.1 eV per atom too far below white tin, the metal (against the real difference in Mehl et al., arXiv:2010.07168). So a metal's formation energy can be about 0.1 eV too high for each Sn atom, as our fit to measured intermetallics also finds, with a wide scatter. That changes its energy above the hull only where elemental Sn is a competing phase."], "values": {"plasma_frequency_eV": 5.79, "rms_fermi_velocity_1e5_m_per_s": 8.84, "resistivity_times_mean_free_path_1e-16_ohm_m2": 14.0, "lowest_plasma_frequency_eV": 4.79, "highest_plasma_frequency_eV": 6.57, "resistivity_times_mean_free_path_along_best_axis_1e-16_ohm_m2": 12.1, "resistivity_times_mean_free_path_along_worst_axis_1e-16_ohm_m2": 18.5}, "structure": {"cell": {"a": 4.885, "b": 15.868, "c": 6.39}, "sites": [["Ca", "4c", 0, 0.4032, 0.25], ["In", "8f", 0, 0.1979, 0.0069], ["Ga", "4c", 0, 0.6088, 0.25], ["Sn", "4a", 0, 0, 0]], "relaxed_in": "r²SCAN", "starting_structure": "a calculated one from the Alexandria database"}, "ground_state": {"method": "r²SCAN", "program": "dft", "energy_above_hull_meV_per_atom": 106, "magnetic_order": "none"}, "notes_on_the_results": {"notes": ["The plasma frequency is 6.57 eV along c, 5.88 along b and 4.79 along a, with a root mean square of 5.79. On their own k-mesh, these sums have 0.41 states per eV and atom at the Fermi level.", "The resistivity times λ is 12.1 × 10⁻¹⁶ Ω m² along c, 13.0 along b and 18.5 along a, with a harmonic mean of 14.0."]}, "run_times": {"this_property": ["r²SCAN single point with band energies, 10 runs (10 atoms, 200 k-points): from 9 s (bands at 320 k-points) to 59 s (bands at 968 k-points) on 16 vCPUs, summing to 3.5 min.", "BoltzTraP2, band interpolation and Boltzmann transport, 5 runs (10 atoms, 7 bands): from 16 s (396 irreducible k-points) to 49 s (2,660 irreducible k-points) on 4 vCPUs, summing to 2.0 min.", "Together these used 64 vCPU-minutes."]}}